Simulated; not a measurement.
{"material": "amorphous Si₅₉Mg₂₈Zr₈Y₅ oxynitride with 15% N", "family": "silicate glasses and oxynitrides", "design": {"base": "Si", "second": "Zr", "second_percent": 8, "third": "Mg", "third_percent": 28, "fourth": "Y", "fourth_percent": 5, "nitrogen": 15}, "nominal_atomic_percent": {"Mg": 10.87, "N": 9.18, "O": 52.01, "Si": 22.9, "Y": 1.94, "Zr": 3.1}, "method": "One cell of this glass, which learned potentials quenched from the melt and DFT then relaxed. One cell's values scatter about the glass's. Springs kept the hot anions from pairing. So fast a quench leaves more disorder than a real glass has, and the composition may really crystallise or unmix. VASP then calculated the cells in r²SCAN+rVV10 at one k-point, without spin. A cell counts as relaxed if no force is over 0.15 eV/Å. A learned potential proposes how the ions follow a strain or a field, and directions in which it slides are pinned. That can leave one cell's modulus a fifth too high. The moduli are Voigt's averages, an upper bound. Neighbours are counted within 1.32 times the cation's usual distance to its three nearest anions, and their means are over the cations. The mean bond length averages each kind of bond's median. The formation energy is from the elements' crystals and molecules, whose runs had their own cutoff and k-meshes, with no correction. The electrons' responses are plain r²SCAN's. The spectrum is of independent electrons on a finer mesh, with the empty bands raised by HSE06's shift. Tauc's line is fitted where α is 30,000 to 200,000 per cm, and no gap is given where it ends well below the cells' lowest transitions. The index is at 633 nm, from ε∞ in a finite field, with that spectrum's dispersion.", "check_against_measurements": {"summary": "Against measurements on dense films and bulk glasses of oxides and oxynitrides, this method's mean error, and its root-mean-square error in a change, were: density 1% low and 5% (45 cases); Young's modulus 18% low and 21% (29 cases); index 1% high and 3% (34 cases); dielectric constant κ 3% low and 37% (76 cases); Tauc gap 13% low and 23% (31 cases, and 1 with no value). Over amorphous materials of all sorts, they were 1% high and 2% for 50 bond lengths, and 1% high and 13% for 53 coordination numbers. No formation energy or thermal conductivity was compared.", "properties": {"density": {"bar": "met", "least_change_taken_as_resolved": "12%"}, "Young's modulus": {"bar": "missed, with an error in a change of 21% (23% among films), against a bar of 11% and 64% for predicting no change", "least_change_taken_as_resolved": "26%"}, "refractive index": {"bar": "missed, with an error in a change of 4.1% among films, against a bar of 3.5% and 19% for predicting no change", "least_change_taken_as_resolved": "7%"}, "dielectric constant κ": {"bar": "missed, with an error in a change of 37% (45% among films), against a bar of 15% and 90% for predicting no change", "least_change_taken_as_resolved": "45%"}, "Tauc gap": {"bar": "missed, with an error in a change of 23%, against a bar of 9% and 39% for predicting no change", "least_change_taken_as_resolved": "26%"}, "mean bond length": {"bar": "missed, with an error in a change of 2.7% among films, against a bar of 2% and 22% for predicting no change", "least_change_taken_as_resolved": "4%"}, "mean coordination number": {"bar": "missed, with an error in a change of 13% (15% among films), against a bar of 10% and 69% for predicting no change", "least_change_taken_as_resolved": "17%"}}}, "atoms_in_the_cell": {"Mg": 11, "N": 10, "O": 53, "Si": 24, "Y": 2, "Zr": 3}, "density_g_per_cm3": 3.115, "youngs_modulus_gpa": 118.095, "mean_coordination": 4.5, "mean_bond_length_angstrom": 1.863, "formation_energy_ev_per_atom": -2.751, "static_dielectric_constant": 8.106, "refractive_index": 1.708, "tauc_gap_ev": 5.33, "bulk_modulus_gpa": 84.977, "shear_modulus_gpa": 46.554, "electronic_dielectric_constant": 2.864, "hse06_gap_between_levels_at_gamma_ev": 4.922, "failures": [], "structure_from_the_learned_potential": {"cubic_cell_side_angstrom": 10.859, "positions_angstrom": {"Mg": [[6.884, 10.081, 2.052], [1.382, 3.594, 7.117], [4.371, 2.054, 2.47], [7.59, 1.9, 2.569], [7.568, 4.352, 4.676], [1.501, 4.837, 10.04], [10.452, 6.401, 7.557], [8.75, 8.26, 8.847], [9.503, 8.193, 1.123], [2.234, 6.604, 5.07], [5.444, 6.752, 6.835]], "N": [[2.445, 7.957, 3.556], [8.68, 10.696, 2.762], [1.317, 10.468, 9.456], [4.982, 7.633, 0.216], [10.063, 10.03, 0.386], [0.62, 4.735, 3.591], [10.733, 10.639, 7.446], [8.746, 1.412, 6.406], [9.094, 9.6, 5.419], [4.518, 8.024, 8.201]], "O": [[6.59, 1.332, 8.101], [4.185, 10.064, 4.158], [1.635, 0.664, 0.928], [9.959, 1.813, 1.37], [4.572, 1.646, 0.564], [9.244, 5.412, 1.829], [10.16, 1.963, 9.146], [5.913, 0.704, 3.006], [4.357, 1.798, 4.704], [3.802, 7.868, 5.725], [0.607, 4.633, 0.965], [0.724, 5.717, 6.054], [7.796, 7.598, 4.318], [7.115, 5.847, 0.264], [4.507, 2.855, 8.904], [2.51, 2.95, 2.739], [9.13, 5.361, 5.023], [0.178, 7.133, 2.174], [0.124, 9.373, 3.33], [6.046, 5.775, 5.174], [5.477, 3.625, 3.354], [6.271, 0.173, 5.636], [10.603, 3.262, 5.688], [7.654, 0.715, 0.655], [6.592, 8.438, 6.414], [2.575, 6.212, 10.848], [2.434, 3.392, 5.417], [1.913, 8.705, 7.254], [4.674, 5.153, 1.334], [10.654, 4.539, 8.438], [4.771, 5.346, 9.625], [1.589, 8.981, 1.091], [2.494, 4.618, 8.363], [1.86, 2.913, 10.512], [8.587, 2.767, 4.017], [6.832, 3.378, 1.304], [4.025, 10.332, 6.966], [5.269, 7.799, 3.508], [7.481, 8.319, 1.356], [3.349, 5.182, 4.154], [10.732, 8.084, 8.612], [1.674, 1.854, 7.989], [6.598, 3.155, 6.01], [4.659, 4.858, 7.063], [5.212, 10.21, 9.575], [8.989, 4.081, 10.392], [10.483, 0.856, 4.468], [9.317, 6.853, 10.472], [8.164, 9.99, 7.904], [6.839, 5.681, 2.822], [8.795, 7.308, 6.995], [6.878, 8.142, 9.624], [8.152, 3.388, 8.126]], "Si": [[5.21, 0.447, 4.486], [9.542, 3.486, 8.978], [9.199, 0.362, 1.199], [5.169, 8.578, 9.625], [10.85, 5.495, 2.16], [9.173, 10.641, 6.794], [1.212, 8.408, 2.572], [6.694, 7.427, 0.275], [7.443, 2.29, 7.1], [9.593, 2.075, 5.075], [0.879, 10.216, 0.28], [4.127, 6.104, 0.092], [4.072, 4.377, 8.524], [9.777, 10.282, 3.966], [3.518, 8.826, 7.121], [8.125, 8.207, 5.814], [8.722, 5.498, 0.272], [6.451, 6.781, 3.953], [3.907, 8.484, 4.113], [0.742, 9.351, 8.197], [0.466, 0.965, 8.512], [5.962, 4.523, 2.055], [10.586, 4.828, 5.079], [2.202, 4.03, 3.925]], "Y": [[6.304, 2.112, 10.338], [3.139, 1.305, 9.812]], "Zr": [[6.043, 10.227, 7.468], [4.636, 3.772, 5.291], [0.987, 2.554, 1.326]]}}, "structure_relaxed_by_dft": {"cubic_cell_side_angstrom": 10.828, "positions_angstrom": {"Mg": [[6.856, 10.062, 2.027], [1.377, 3.592, 7.101], [4.345, 2.058, 2.463], [7.586, 1.892, 2.56], [7.535, 4.341, 4.653], [1.493, 4.817, 10.011], [10.418, 6.381, 7.556], [8.722, 8.248, 8.842], [9.473, 8.169, 1.136], [2.235, 6.586, 5.087], [5.452, 6.728, 6.829]], "N": [[2.43, 7.917, 3.551], [8.648, 10.676, 2.744], [1.333, 10.425, 9.419], [4.956, 7.611, 0.231], [10.039, 9.987, 0.363], [0.615, 4.733, 3.588], [10.722, 10.605, 7.412], [8.723, 1.407, 6.383], [9.079, 9.566, 5.402], [4.495, 7.98, 8.184]], "O": [[6.583, 1.326, 8.086], [4.16, 10.04, 4.138], [1.642, 0.642, 0.93], [9.928, 1.805, 1.333], [4.562, 1.664, 0.566], [9.204, 5.385, 1.832], [10.137, 1.952, 9.111], [5.893, 0.712, 2.992], [4.331, 1.793, 4.703], [3.813, 7.846, 5.702], [0.595, 4.601, 0.954], [0.718, 5.711, 6.055], [7.78, 7.593, 4.294], [7.074, 5.826, 0.257], [4.507, 2.847, 8.862], [2.5, 2.947, 2.726], [9.088, 5.359, 5.015], [0.171, 7.1, 2.153], [0.108, 9.335, 3.286], [6.039, 5.768, 5.159], [5.477, 3.618, 3.363], [6.256, 0.163, 5.619], [10.574, 3.264, 5.684], [7.618, 0.7, 0.631], [6.576, 8.415, 6.406], [2.542, 6.202, 0.007], [2.423, 3.396, 5.407], [1.904, 8.654, 7.213], [4.634, 5.128, 1.356], [10.634, 4.524, 8.427], [4.752, 5.328, 9.626], [1.602, 8.931, 1.071], [2.489, 4.618, 8.338], [1.866, 2.888, 10.458], [8.572, 2.771, 4.0], [6.819, 3.374, 1.303], [4.01, 10.305, 6.963], [5.255, 7.787, 3.481], [7.461, 8.295, 1.36], [3.348, 5.179, 4.14], [10.703, 8.056, 8.599], [1.688, 1.854, 7.957], [6.576, 3.144, 5.991], [4.667, 4.859, 7.054], [5.141, 10.189, 9.555], [8.944, 4.054, 10.368], [10.465, 0.852, 4.451], [9.275, 6.831, 10.44], [8.153, 9.962, 7.885], [6.822, 5.679, 2.8], [8.763, 7.281, 6.994], [6.845, 8.139, 9.599], [8.135, 3.396, 8.091]], "Si": [[5.189, 0.447, 4.47], [9.517, 3.473, 8.957], [9.17, 0.35, 1.173], [5.123, 8.552, 9.61], [10.81, 5.465, 2.151], [9.16, 10.612, 6.771], [1.212, 8.367, 2.552], [6.665, 7.411, 0.279], [7.427, 2.287, 7.077], [9.575, 2.072, 5.06], [0.888, 10.169, 0.267], [4.096, 6.091, 0.119], [4.066, 4.373, 8.506], [9.745, 10.252, 3.942], [3.511, 8.79, 7.1], [8.111, 8.18, 5.8], [8.681, 5.474, 0.277], [6.436, 6.773, 3.934], [3.889, 8.457, 4.094], [0.749, 9.315, 8.167], [0.484, 0.958, 8.478], [5.942, 4.513, 2.054], [10.548, 4.831, 5.072], [2.193, 4.029, 3.909]], "Y": [[6.295, 2.129, 10.311], [3.167, 1.275, 9.759]], "Zr": [[6.036, 10.205, 7.455], [4.617, 3.765, 5.29], [0.993, 2.53, 1.303]]}}, "run_times": ["melt and quench on the learned potential PET-MAD-S 1.6 (with VASP's single points, to correct its pressure), 6 runs (98 to 103 atoms): 5,332 to 7,628 s each on 4 vCPUs (AMD EPYC).", "r²SCAN+rVV10 relaxation in VASP, 6 runs (98 to 103 atoms): 215 to 417 s each on 16 vCPUs (AMD EPYC, Intel Xeon).", "r²SCAN response to a field in VASP, 4 runs (98 to 103 atoms): 1,210 to 3,210 s each on 16 vCPUs (AMD EPYC).", "r²SCAN+rVV10 force constants in VASP, 4 runs (98 to 103 atoms): 590 to 845 s each on 16 vCPUs (AMD EPYC, Intel Xeon).", "r²SCAN+rVV10 elastic constants in VASP, 6 runs (98 to 103 atoms): 575 to 919 s each on 16 vCPUs (AMD EPYC).", "HSE06 levels in VASP, 4 runs (98 to 103 atoms): 138 to 274 s each on 16 vCPUs (AMD EPYC, Intel Xeon).", "r²SCAN optical spectrum in VASP, 4 runs (98 to 103 atoms): 423 to 768 s each on 16 vCPUs (AMD EPYC, Intel Xeon).", "r²SCAN response to a field in VASP (again, by damped steps, as the Born charges had missed their sum rule) (103 atoms): 2,759 s on 16 vCPUs (AMD EPYC)."]}